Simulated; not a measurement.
{"formula": "Tl3MnBr5", "space_group": "I4/mcm", "property": "relaxed structure and formation energy", "method": {"name": "r²SCAN+U+rVV10 (U = 1.7 eV on Mn)", "program": "our DFT code", "known_error": "On oxides and halides with a U in our tests, it missed measured formation enthalpies by 0.03 eV per atom and volumes by 2% on average. Its competing phases and elements may have used any of our builds. Put on one zero, their energies agreed within 0.13 meV per atom in nine of ten, but about one magnetic run in fifty ended in another state."}, "notes": ["A learned potential took the relaxation's first steps, and DFT finished it. No distortion of lower symmetry was looked for, except any that an order of spins or orbitals brings, so the crystal may be unstable against one.", "The values with spin–orbit coupling rest on a further run, with no atom moved and the spins started along c. All the others leave it out. In our tests on six compounds, our DFT code and VASP differed by 0.01 eV per atom on average in the coupling's effect on the formation energy.", "The hull is built from a list of measured and predicted phases of these elements, in the same method. Most of those were relaxed by a learned potential and then loosely by DFT, which in a few left the potential's cell as it was.", "The energies of the metals with a U, and of O₂, F₂ and Cl₂, each have a shift that is fitted to measured formation enthalpies.", "A label such as Tl1 counts that element's sites, in the structure's order.", "The formation energy is relative to hcp Tl, Mn's fitted energy and solid Br₂.", "Our list of phases has no other structure of this formula, so none was compared.", "In our tests on five chlorides and bromides, the gap in r²SCAN with a U was up to 1.5 eV too narrow.", "With spin–orbit coupling a gap in r²SCAN+U+rVV10 is usually too narrow, so it needn't be nearer the real one than the gap without.", "r²SCAN+U+rVV10 can choose the wrong magnetic order, or give one to a crystal that really has none."], "values": {"formation_energy_eV_per_atom": -1.042, "energy_above_hull_meV_per_atom": 26, "band_gap_eV": 3.13, "gap_is_direct": true, "least_direct_gap_eV": 3.13, "density_g_per_cm3": 6.3, "volume_Å3_per_atom": 31.28, "magnetic_order": "antiferromagnetic", "kind_of_order_is_decided_in_this_method": true, "net_moment_μB_per_formula_unit": 0.0, "formation_energy_with_spin_orbit_eV_per_atom": -0.982, "band_gap_with_spin_orbit_eV": 2.79, "dimensions_of_bonding": 3, "is_polar": false, "nearest_neighbours_Å": {"Mn–Br": 2.5, "Tl–Br": 3.23}, "neighbours": {"Tl1": "10 Br (8 at 3.53 and 2 at 3.93 Å)", "Tl2": "8 Br (2 at 3.23, 2 at 3.27 and 4 at 3.56 Å) and 1 Tl at 3.57 Å", "Mn": "4 Br at 2.50 Å [MnBr₄ tetrahedron, angles 103 to 113°]", "Br1": "6 Tl (4 at 3.23 and 2 at 3.93 Å)", "Br2": "1 Mn at 2.50 Å and 5 Tl (1 at 3.27, 2 at 3.53 and 2 at 3.56 Å)"}, "lowest_mixture_of_other_formulas": [{"formula": "TlMnBr3", "space_group": "Pnma", "share_of_atoms": 0.556, "formation_energy_eV_per_atom": -1.159, "structure_is_by_analogy": true}, {"formula": "TlBr", "space_group": "Pm-3m", "share_of_atoms": 0.444, "formation_energy_eV_per_atom": -0.954, "structure_is_from": "the Materials Project"}], "energy_above_that_mixture_meV_per_atom": 26}, "structure": {"cell": {"a": 8.466, "c": 15.711}, "sites": [["Tl", "4a", 0, 0, 0.25], ["Tl", "8h", 0.149, 0.649, 0], ["Mn", "4b", 0, 0.5, 0.25], ["Br", "4c", 0, 0, 0], ["Br", "16l", 0.1637, 0.6637, 0.349]], "relaxed_in": "r²SCAN+U+rVV10 (U = 1.7 eV on Mn)", "before_relaxation": {"source": "a calculated one from the Alexandria database", "space_group": "I4/mcm", "cell": {"a": 8.793, "c": 15.761}, "sites": [["Tl", "4a", 0, 0, 0.25], ["Tl", "8h", 0.1575, 0.6575, 0], ["Mn", "4b", 0, 0.5, 0.25], ["Br", "4c", 0, 0, 0], ["Br", "16l", 0.1571, 0.6571, 0.3477]]}}, "notes_on_the_results": {"notes": ["Through its 10 Br, Tl1 shares faces with 8 Tl, edges with 4 Tl and 4 Mn, and corners with 10 Tl. Through its 8 Br, Tl2 shares faces with 9 Tl, edges with 2 Mn, and corners with 6 Tl and 2 Mn. Through its 4 Br, Mn shares edges with 8 Tl, and corners with 4 Tl.", "The relaxed crystal is itself among the listed phases, one from Alexandria.", "Occupations of the d shells' natural orbitals, out of 1 for each spin, with U = 1.7 eV on Mn: Mn, majority 1.00 × 2, 0.99 × 3 and minority 0.08 × 2, 0.07, 0.04 × 2.", "The band gap is direct, at a point near k = (0, 0, 0.67). The valence bands are as high at Γ, to within 0.01 eV. Here k is in the reciprocal axes of the conventional cell."]}, "run_times": {"relaxation_and_ground_state": ["The learned potential PET-OMat, first guess at the structure, which DFT may not use (18 atoms): 11 s on 4 vCPUs (Intel Xeon).", "Our DFT code, r²SCAN+U+rVV10 single point, 4 runs (18 atoms, spin-polarised): from 9 s (16 k-points, light settings) to 19 s (32 k-points, light settings) on 4 vCPUs (Intel Xeon), summing to 54 s.", "Our DFT code, r²SCAN+U+rVV10 single point, 5 runs (36 atoms, spin-polarised, light settings): from 9 s (8 k-points) to 16 s (16 k-points) on 16 vCPUs (Intel Xeon), summing to 61 s.", "Our DFT code, r²SCAN+U+rVV10 relaxation, 3 runs (18 atoms, spin-polarised): from 15 s (16 k-points, 7 steps) to 19 s (75 k-points, 2 steps) on 16 vCPUs (Intel Xeon), summing to 50 s.", "Our DFT code, r²SCAN+U+rVV10 single point with band energies, 3 runs (18 atoms, spin-polarised): from 14 s (16 k-points, bands at 10 k-points) to 40 s (75 k-points, bands at 38 k-points) on 16 vCPUs (Intel Xeon), summing to 81 s.", "Our DFT code, r²SCAN+U+rVV10+SOC single point with band energies, 2 runs (18 atoms, 16 k-points): 32 s (bands at 10 k-points) and 71 s (with a search for the band edges over many further k-points) on 16 vCPUs (Intel Xeon).", "Together these used 83 vCPU-minutes."]}}